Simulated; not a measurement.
{"formula": "C24H40N2O4", "space_group": "P-1", "property": "refractive index and optical absorption", "method": {"name": "r²SCAN+rVV10 by independent particles, moved to HSE06's gap, without excitons, local fields, phonons or spin–orbit coupling", "program": "dft", "known_error": "In our tests on three crystals of molecules or rare-gas atoms the refractive index was 6 to 9% too high, partly because their relaxed cells are denser than the measured ones."}, "notes": ["Local fields, which are strong in a molecule or a molecular ion, would lower the index most along its bonds, and can halve the birefringence, though they hardly changed a carbonate's.", "The onsets rest on HSE06's gap, which is too narrow in such crystals, and leave out excitons, which lower a real edge and so take back much of that error, or reverse it. In our two tests, that gap lay 0.3 and 0.4 eV above the measured edge of absorption.", "Coordinates of k are in the reciprocal axes of the conventional cell.", "The remaining notes are on the crystal's structure and ground state.", "In a crystal of molecules, the gap in r²SCAN+rVV10 was typically 35 to 45% narrower than by G₀W₀ in our tests."], "values": {"refractive_index_at_long_wavelengths": 1.64, "electronic_permittivity": 2.69, "refractive_index_at_589_nm": 1.66, "refractive_index_at_589_nm_by_polarisation": {"at 40° from b": 1.56, "at 29° from a": 1.7, "at 34° from c": 1.72}, "birefringence_at_long_wavelengths": 0.147, "birefringence_at_589_nm": 0.167, "abbe_number": 40, "onset_of_direct_absorption_at_1_per_μm_eV": 4.94, "onset_above_band_gap_eV": 0.06, "onset_of_direct_absorption_at_10_per_μm_eV": 5.31, "direct_absorption_at_589_nm_per_μm": 0, "efficiency_of_an_ideal_solar_cell_0.5_μm_thick_by_direct_absorption_percent": 0.0}, "structure": {"cell": {"a": 6.371, "b": 8.847, "c": 11.184, "alpha": 65.71, "beta": 74.89, "gamma": 77.32}, "sites": [["C", "2i", 0.0654, 0.2091, 0.3082], ["C", "2i", 0.0591, 0.0505, 0.7946], ["C", "2i", 0.1214, 0.05, 0.6524], ["C", "2i", 0.14, 0.8792, 0.6436], ["C", "2i", 0.1625, 0.2574, 0.1588], ["C", "2i", 0.1828, 0.8916, 0.1604], ["C", "2i", 0.2986, 0.4417, 0.5631], ["C", "2i", 0.3272, 0.4545, 0.7781], ["C", "2i", 0.353, 0.9562, 0.1952], ["C", "2i", 0.3675, 0.1433, 0.1266], ["C", "2i", 0.3796, 0.4635, 0.4302], ["C", "2i", 0.4184, 0.4776, 0.6343], ["H", "2i", 0.0183, 0.3231, 0.3301], ["H", "2i", 0.007, 0.1419, 0.5911], ["H", "2i", 0.0382, 0.2632, 0.1054], ["H", "2i", 0.1093, 0.9263, 0.8652], ["H", "2i", 0.0821, 0.5142, 0.1139], ["H", "2i", 0.153, 0.1348, 0.8018], ["H", "2i", 0.1925, 0.1341, 0.3662], ["H", "2i", 0.1421, 0.3958, 0.614], ["H", "2i", 0.2083, 0.7546, 0.2057], ["H", "2i", 0.2054, 0.8911, 0.5397], ["H", "2i", 0.2152, 0.9237, 0.0522], ["H", "2i", 0.2645, 0.7949, 0.7003], ["H", "2i", 0.282, 0.0939, 0.6054], ["H", "2i", 0.2887, 0.4639, -0.0022], ["H", "2i", 0.2872, 0.4346, 0.3752], ["H", "2i", 0.3268, 0.9188, 0.3038], ["H", "2i", 0.3387, 0.4424, 0.1444], ["H", "2i", 0.4096, 0.1784, 0.0181], ["H", "2i", 0.5023, 0.1705, 0.156], ["H", "2i", 0.5145, 0.8916, 0.1683], ["O", "2i", 0.1575, 0.3837, 0.8348], ["O", "2i", 0.4246, 0.5096, 0.8345], ["N", "2i", 0.2218, 0.4314, 0.1001]], "relaxed_in": "r²SCAN+rVV10", "starting_structure": "a measured one from the Crystallography Open Database"}, "ground_state": {"method": "r²SCAN+rVV10", "program": "dft", "energy_above_hull_meV_per_atom": 83, "magnetic_order": "none"}, "notes_on_the_results": {"notes": ["Every transition is moved up by 1.17 eV, which makes the least direct gap 4.89 eV, as in HSE06. That is also its band gap.", "The transition across r²SCAN+rVV10's least direct gap, at the zone-boundary point k = (0.5, 0, 0.5), is forbidden or nearly so: its Kane energy 2|p|²/m is under 0.01 eV. The first transition at that point whose mean Kane energy is 1 eV or more lies 0.44 eV higher.", "Some polarisation reaches 1 per μm at 4.93 eV, and at 6.45 eV all of them do, a spread of 1.53 eV. The first polarisation lies at 20° from c and the last at 48° from b, 90° apart. In between, the strongest absorption falls back to 0.00 per μm, at 5.86 eV.", "Up to 12 eV, the mean ε₂, smoothed by 0.1 eV, has peaks of 2.9 at 5.4 eV, 2.4 at 6.6 eV, 0.71 at 7.7 eV and 1.4 at 9.3 eV.", "The remaining notes are on the crystal's structure and ground state.", "Its volume ends 6% smaller than in the measured structure from which it began. The calculation leaves out thermal and zero-point expansion."]}, "run_times": {"this_property": ["HSE06 single point with band energies (70 atoms, 12 k-points, bands at 7 k-points): 40 s on 16 vCPUs (Intel Xeon).", "r²SCAN+rVV10 single point with independent-particle optics (70 atoms, 36 k-points, 18-point k-mesh for the optics, 233 bands, k·p interpolation between the k-points): 54 s on 16 vCPUs (Intel Xeon).", "r²SCAN+rVV10 single point with independent-particle optics (70 atoms, 36 k-points, 1 k-point for the optics, 98 empty bands): 25 s on 16 vCPUs (AMD EPYC).", "Together these used 32 vCPU-minutes."]}}